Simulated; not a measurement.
{"formula": "Fe3Co", "space_group": "P4/nmm", "property": "electric field gradients and quadrupole couplings", "method": {"name": "r²SCAN", "program": "dft", "known_error": "In our tests on 74 crystals, none a known magnet or with a U, 83 quadrupole couplings lay typically 10% from the measured ones, but small ones can be far off, and in four salts with nearly degenerate d orbitals Fe's Mössbauer splittings were mostly 1.6 to 3 times too large."}, "notes": ["The gradients are for atoms at rest. Vzz is the tensor's principal value of largest size. A coupling is the size of eQVzz/h, for the isotope's tabulated quadrupole moment Q (Stone, IAEA, INDC(NDS)-0833, 2021). A site's number counts its element's sites in the structure's order.", "The gradients are those of the magnetic state, whose order, uneven filling of the orbitals or slight distortion can give a site a gradient or an asymmetry that the structure's symmetry forbids. Where it makes a site's atoms differ, the largest is given. An NQR line leaves out the hyperfine field of that order, which would split it.", "The remaining notes are on the crystal's structure and ground state.", "r²SCAN puts the magnetic metals Cr, Fe and Co too low in energy beside many of their compounds, so one that has been made can seem unstable, most of all where that element is among its competing phases.", "r²SCAN can give a metal moments that are too large, or that the real one lacks, and can choose the wrong order."], "caution": "Some of these results are doubtful; see the notes after them.", "values": {"sites": {"Fe1": {"Vzz_1e21_V_per_m2": 0.57, "asymmetry": 0.0}, "Fe2": {"Vzz_1e21_V_per_m2": -0.39, "asymmetry": 0.0}, "Fe3": {"Vzz_1e21_V_per_m2": 0.37, "asymmetry": 0.0}, "Co": {"Vzz_1e21_V_per_m2": -0.37, "asymmetry": 0.0, "Vzz_axis": "along c", "isotope": "59Co", "quadrupole_coupling_size_MHz": 3.78, "highest_NQR_line_MHz": 0.811}}}, "structure": {"origin_choice": 2, "cell": {"a": 2.839, "c": 11.459}, "sites": [["Fe", "2c", 0.25, 0.25, 0.0632], ["Fe", "2c", 0.25, 0.25, 0.3173], ["Fe", "2c", 0.25, 0.25, 0.8112], ["Co", "2c", 0.25, 0.25, 0.5605]], "relaxed_in": "r²SCAN", "starting_structure": "a calculated one from the Alexandria database"}, "ground_state": {"method": "r²SCAN", "program": "dft", "energy_above_hull_meV_per_atom": 55, "magnetic_order": "ferromagnetic"}, "notes_on_the_results": {"notes": ["At Co, a coarser mesh of k-points changes the gradient by 9%.", "By Löwdin's projections, Co's d orbitals hold 7.74 electrons, and dxy + dx²−y² − (dxz + dyz)/2 − dz² is 0.00, with z along the axis of Vzz. These counts move charge from anions to cations, so they compare only between sites with like neighbours, and to about 0.03 electron. A positive imbalance makes Vzz more positive, but uneven p orbitals, which aren't counted, often outweigh it.", "At Fe1, Fe2 and Fe3, a coarser mesh of k-points may change the gradient by up to a quarter, or by 0.04 × 10²¹ V/m² where it is small.", "The remaining notes are on the crystal's structure and ground state.", "Another structure of this formula, one from the Materials Project in space group P4/mmm, lies 50 meV per atom below the crystal."]}, "run_times": {"this_property": ["r²SCAN single point with electric field gradients, 2 runs (8 atoms, spin-polarised): 56 s (1,936 k-points) and 1.7 min (4,000 k-points) on 16 vCPUs (AMD EPYC).", "r²SCAN single point (8 atoms, 864 k-points, spin-polarised): 89 s on 4 vCPUs (AMD EPYC).", "Together these used 48 vCPU-minutes."]}}